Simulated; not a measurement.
{"formula": "Ba2MgAu6Si", "space_group": "R-3m", "property": "plasma frequency and Fermi velocity", "method": {"name": "r²SCAN", "program": "The DFT code and BoltzTraP2 26.3.1", "known_error": "In our tests on 28 metals, its plasma frequencies missed the measured ones by 13% in the median and were mostly too high, most of all in the magnets Fe and FeSn, at 1.7 and 2.6 times the measured."}, "notes": ["BoltzTraP2 interpolated the bands from 1834 irreducible k-points. The sums over the Fermi surface are at 300 K, without spin–orbit coupling. The plasma frequency is Drude's, unscreened. All electrons are taken to have one mean free path λ, which isn't calculated. Correlations that make electrons heavier are left out."], "values": {"plasma_frequency_eV": 3.77, "rms_fermi_velocity_1e5_m_per_s": 5.77, "resistivity_times_mean_free_path_1e-16_ohm_m2": 22.3, "lowest_plasma_frequency_eV": 1.96, "highest_plasma_frequency_eV": 4.41, "resistivity_times_mean_free_path_along_best_axis_1e-16_ohm_m2": 16.8, "resistivity_times_mean_free_path_along_worst_axis_1e-16_ohm_m2": 64.2}, "structure": {"cell": {"a": 6.786, "c": 18.403}, "sites": [["Ba", "6c", 0, 0, 0.2861], ["Mg", "3a", 0, 0, 0], ["Au", "18h", 0.1405, 0.8595, 0.1141], ["Si", "3b", 0, 0, 0.5]], "relaxed_in": "r²SCAN", "starting_structure": "a calculated one from the Alexandria database"}, "ground_state": {"method": "r²SCAN", "program": "dft", "energy_above_hull_meV_per_atom": 85, "magnetic_order": "none"}, "notes_on_the_results": {"notes": ["The plasma frequency is 4.41 eV in the ab plane and 1.96 along c, with a root mean square of 3.77. On their own k-mesh, these sums have 0.40 states per eV and atom at the Fermi level.", "The resistivity times λ is 16.8 × 10⁻¹⁶ Ω m² in the ab plane and 64.2 along c, with a harmonic mean of 22.3."]}, "run_times": {"this_property": ["r²SCAN single point with band energies (10 atoms, 6×6×6 k-mesh, bands at 44 k-points): 19 s on 4 vCPUs (Intel Xeon).", "r²SCAN single point with band energies, 9 runs (10 atoms, 6×6×6 k-mesh): from 8 s (bands at 264 k-points) to 34 s (bands at 670 k-points) on 16 vCPUs, summing to 2.8 min.", "BoltzTraP2, band interpolation and Boltzmann transport, 5 runs (10 atoms, 5 bands): from 3 s (44 irreducible k-points) to 19 s (1,834 irreducible k-points) on 4 vCPUs (AMD EPYC), summing to 33 s.", "Together these used 48 vCPU-minutes."]}}